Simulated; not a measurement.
{"material": "Os(0001) on Si-ended CoSi(111) (FeSi structure)", "family": "metal films on silicides and a germanide", "design": {"metal": "Os(0001)", "substrate": "CoSi(111):Si"}, "interface": "Os(0001) on Si-ended CoSi(111) (FeSi structure)", "metal_structure": "hcp", "model": "A clean film on a clean face, at 0 K. It is strained to a common cell with at least six of its atoms to a layer, and never to a smaller one or a multiple of that, even where the two lattices match, so it usually meets the face at many different sites. The work of adhesion is the work to part them, or twice the metal's surface energy if that is less. The contact angle follows from it by the Young–Dupré equation.", "method": "r²SCAN+rVV10 with PAW at 450 eV, in the DFT code. The learned potential PET-MAD searched for the face's reconstruction and the film's placing, and DFT relaxed the lowest that it found, with the ceramic's lower half held and the film's outer layers rigid. There is no dipole correction. Each material's crystal and surface energy, and an insulator's band edges, were calculated once beforehand, and aren't among this design's timed runs.", "check_against_measurements": {"summary": "No measurement of wetting was found for these crystals, so the values are unchecked. On insulating oxides and halides, the same method's changes were 0.73 J/m² off, against 0.84 for predicting none.", "properties": {}}, "warnings": ["This face's ending names its highest atoms, or an ionic crystal's highest cation, which needn't make up its whole outer plane."], "work_of_adhesion_J_per_m2": 4.2, "work_to_part_J_per_m2": 4.2, "work_to_part_before_sides_relax_J_per_m2": 4.82, "work_to_part_by_PET_MAD_J_per_m2": 3.35, "given_back_as_sides_relax_J_per_m2": {"film": 0.23, "ceramic": 0.39}, "contact_angle_degrees": 81, "metal_surface_energy_J_per_m2": 3.64, "ceramic_surface_energy_mean_of_both_faces_J_per_m2": 2.83, "first_layer_above_highest_ceramic_atom_angstrom": 1.73, "first_layer_to_nearest_ceramic_atom": {"Os–Co": {"least_angstrom": 2.44, "mean_angstrom": 2.66, "film_atoms": 16, "film_atoms_near_the_least": 12, "near_means_within_angstrom": 0.35}, "Os–Si": {"least_angstrom": 2.21, "mean_angstrom": 2.79, "film_atoms": 16, "film_atoms_near_the_least": 6, "near_means_within_angstrom": 0.35}}, "in_the_top_angstrom_of_a_cell_of_the_bare_face": "1 Si and 3 Co", "area_angstrom2": 99.5, "film_principal_strains": [-0.0186, -0.0186], "angle_as_laid_between_film_shortest_in_plane_bond_and_face_shortest_repeat_degrees": 30.0, "k_mesh": [3, 3, 1], "crystals": ["CoSi is indexed in P213, with a = 4.376 Å, as DFT relaxed it. It started from the Crystallography Open Database's entry 1010036, which PET-MAD relaxed first."], "structure_relaxed_by_PET_MAD": {"cell_angstrom": [[-9.282, 5.359, 0.0], [-9.282, -5.359, 0.0], [0.0, 0.0, 28.734]], "elements": ["Co", "Co", "Co", "Si", "Si", "Si", "Si", "Si", "Si", "Si", "Si", "Si", "Co", "Co", "Co", "Co", "Co", "Co", "Co", "Co", "Co", "Si", "Si", "Si", "Co", "Co", "Co", "Si", "Si", "Si", "Si", "Si", "Si", "Si", "Si", "Si", "Co", "Co", "Co", "Co", "Co", "Co", "Co", "Co", "Co", "Si", "Si", "Si", "Co", "Co", "Co", "Si", "Si", "Si", "Si", "Si", "Si", "Si", "Si", "Si", "Co", "Co", "Co", "Co", "Co", "Co", "Co", "Co", "Co", "Si", "Si", "Si", "Co", "Co", "Co", "Si", "Si", "Si", "Si", "Si", "Si", "Si", "Si", "Si", "Co", "Co", "Co", "Co", "Co", "Co", "Co", "Co", "Co", "Si", "Si", "Si", "Os", "Os", "Os", "Os", "Os", "Os", "Os", "Os", "Os", "Os", "Os", "Os", "Os", "Os", "Os", "Os", "Os", "Os", "Os", "Os", "Os", "Os", "Os", "Os", "Os", "Os", "Os", "Os", "Os", "Os", "Os", "Os", "Os", "Os", "Os", "Os", "Os", "Os", "Os", "Os", "Os", "Os", "Os", "Os", "Os", "Os", "Os", "Os", "Os", "Os", "Os", "Os", "Os", "Os", "Os", "Os", "Os", "Os", "Os", "Os", "Os", "Os", "Os", "Os"], "positions_angstrom": [[-6.189, 3.572, 5.5], [-9.283, -1.788, 5.5], [-12.378, 3.572, 5.5], [-8.672, 0.265, 5.999], [-2.484, 0.265, 5.999], [-14.86, 0.265, 5.999], [-8.272, 3.075, 5.998], [-11.366, -2.284, 5.998], [-5.178, -2.284, 5.998], [-10.906, 2.016, 5.998], [-4.717, 2.016, 5.998], [-7.812, -3.343, 5.998], [-6.884, 1.392, 6.777], [-9.978, -3.967, 6.777], [-13.072, 1.392, 6.777], [-13.237, -1.299, 6.777], [-7.048, -1.299, 6.777], [-10.142, 4.06, 6.777], [-17.011, -0.096, 6.778], [-10.823, -0.096, 6.778], [-4.635, -0.096, 6.778], [-6.189, 3.572, 7.635], [-9.283, -1.787, 7.635], [-12.377, 3.572, 7.635], [-9.283, 1.786, 7.872], [-3.095, 1.786, 7.872], [-15.471, 1.786, 7.872], [-8.702, 3.917, 8.521], [-11.796, -1.442, 8.521], [-5.608, -1.442, 8.521], [-11.419, 1.223, 8.521], [-5.231, 1.223, 8.521], [-8.325, -4.136, 8.521], [-7.727, 0.217, 8.521], [-1.539, 0.217, 8.521], [-13.915, 0.217, 8.521], [-16.118, -0.372, 9.318], [-9.93, -0.372, 9.318], [-3.742, -0.372, 9.318], [-7.09, 2.304, 9.318], [-10.184, -3.055, 9.318], [-13.278, 2.304, 9.318], [-13.921, -1.934, 9.318], [-7.733, -1.934, 9.318], [-10.827, 3.426, 9.318], [-9.282, 1.786, 10.128], [-3.094, 1.786, 10.128], [-6.188, -3.573, 10.128], [-12.376, 0.0, 10.363], [-6.188, 0.0, 10.363], [0.0, 0.0, 10.363], [-5.604, 2.097, 11.071], [-8.691, -3.257, 11.075], [-11.79, 2.121, 11.057], [-14.495, -0.537, 11.074], [-8.304, -0.553, 11.076], [-2.118, -0.539, 11.063], [-7.738, 3.794, 11.078], [-10.844, -1.561, 11.069], [-4.678, -1.558, 11.063], [-9.916, 3.201, 11.841], [-13.04, -2.176, 11.812], [-6.851, -2.178, 11.88], [-10.166, 0.53, 11.822], [-4.004, 0.519, 11.853], [-16.353, 0.527, 11.878], [-7.728, 1.629, 11.865], [-10.832, -3.722, 11.832], [-13.94, 1.669, 11.842], [-12.383, 0.056, 12.635], [-6.205, -0.04, 12.704], [-9.25, -5.37, 12.672], [-15.446, -1.792, 12.783], [-9.292, -1.798, 12.795], [-3.109, -1.764, 12.75], [-8.699, 0.303, 13.672], [-2.549, 0.353, 13.643], [-14.87, 0.378, 13.707], [-8.233, 2.984, 13.695], [-11.475, -2.376, 13.595], [-5.25, -2.325, 13.698], [-10.804, 2.052, 13.614], [-4.625, 1.989, 13.697], [-7.78, -3.377, 13.736], [-6.867, 1.332, 14.425], [-10.012, -4.013, 14.367], [-13.009, 1.518, 14.322], [-13.253, -1.242, 14.253], [-7.144, -1.367, 14.459], [-10.046, 4.043, 14.369], [-16.958, -0.151, 14.423], [-10.833, -0.042, 14.277], [-4.646, -0.174, 14.412], [-15.356, -1.799, 14.956], [-9.622, -1.819, 14.945], [-2.89, -1.688, 14.888], [-24.858, -0.371, 16.63], [-22.547, 0.929, 16.752], [-20.235, 2.233, 16.735], [-27.092, -1.752, 16.882], [-22.674, -1.779, 16.781], [-20.232, -0.399, 16.66], [-17.938, 0.918, 16.639], [-24.886, -3.108, 16.726], [-20.232, -3.224, 16.299], [-17.927, -1.752, 16.635], [-15.634, -0.362, 16.795], [-22.562, -4.505, 16.723], [-27.204, 0.896, 16.675], [-24.889, 2.208, 16.829], [-22.573, 3.563, 16.737], [-29.519, -0.474, 16.746], [-25.592, -1.771, 18.932], [-23.337, -0.411, 18.883], [-21.008, 0.91, 18.887], [-18.707, 2.232, 18.885], [-23.337, -3.15, 18.873], [-21.009, -1.786, 18.821], [-18.695, -0.44, 18.799], [-16.395, 0.926, 18.907], [-21.007, -4.442, 18.837], [-18.716, -3.108, 18.802], [-16.391, -1.763, 18.877], [-14.049, -0.448, 18.888], [-27.986, -0.41, 18.874], [-25.685, 0.89, 18.896], [-23.328, 2.236, 18.901], [-21.029, 3.579, 18.89], [-24.885, -0.435, 21.078], [-22.564, 0.904, 21.078], [-20.244, 2.244, 21.078], [-27.205, -1.775, 21.078], [-22.564, -1.775, 21.078], [-20.244, -0.435, 21.078], [-17.923, 0.904, 21.078], [-24.885, -3.115, 21.078], [-20.244, -3.115, 21.078], [-17.923, -1.775, 21.078], [-15.602, -0.435, 21.078], [-22.564, -4.454, 21.078], [-27.205, 0.904, 21.078], [-24.885, 2.244, 21.078], [-22.564, 3.584, 21.078], [-29.526, -0.435, 21.078], [-25.658, -1.775, 23.234], [-23.338, -0.435, 23.234], [-21.017, 0.904, 23.234], [-18.696, 2.244, 23.234], [-23.338, -3.115, 23.234], [-21.017, -1.775, 23.234], [-18.696, -0.435, 23.234], [-16.376, 0.904, 23.234], [-21.017, -4.455, 23.234], [-18.696, -3.115, 23.234], [-16.376, -1.775, 23.234], [-14.055, -0.435, 23.234], [-27.979, -0.435, 23.234], [-25.658, 0.904, 23.234], [-23.338, 2.244, 23.234], [-21.017, 3.584, 23.234]]}, "structure_relaxed_by_DFT": {"cell_angstrom": [[-9.282, 5.359, 0.0], [-9.282, -5.359, 0.0], [0.0, 0.0, 28.734]], "elements": ["Co", "Co", "Co", "Si", "Si", "Si", "Si", "Si", "Si", "Si", "Si", "Si", "Co", "Co", "Co", "Co", "Co", "Co", "Co", "Co", "Co", "Si", "Si", "Si", "Co", "Co", "Co", "Si", "Si", "Si", "Si", "Si", "Si", "Si", "Si", "Si", "Co", "Co", "Co", "Co", "Co", "Co", "Co", "Co", "Co", "Si", "Si", "Si", "Co", "Co", "Co", "Si", "Si", "Si", "Si", "Si", "Si", "Si", "Si", "Si", "Co", "Co", "Co", "Co", "Co", "Co", "Co", "Co", "Co", "Si", "Si", "Si", "Co", "Co", "Co", "Si", "Si", "Si", "Si", "Si", "Si", "Si", "Si", "Si", "Co", "Co", "Co", "Co", "Co", "Co", "Co", "Co", "Co", "Si", "Si", "Si", "Os", "Os", "Os", "Os", "Os", "Os", "Os", "Os", "Os", "Os", "Os", "Os", "Os", "Os", "Os", "Os", "Os", "Os", "Os", "Os", "Os", "Os", "Os", "Os", "Os", "Os", "Os", "Os", "Os", "Os", "Os", "Os", "Os", "Os", "Os", "Os", "Os", "Os", "Os", "Os", "Os", "Os", "Os", "Os", "Os", "Os", "Os", "Os", "Os", "Os", "Os", "Os", "Os", "Os", "Os", "Os", "Os", "Os", "Os", "Os", "Os", "Os", "Os", "Os"], "positions_angstrom": [[-6.189, 3.572, 5.5], [-9.283, -1.788, 5.5], [-12.378, 3.572, 5.5], [-8.672, 0.265, 5.999], [-2.484, 0.265, 5.999], [-14.86, 0.265, 5.999], [-8.272, 3.075, 5.998], [-11.366, -2.284, 5.998], [-5.178, -2.284, 5.998], [-10.906, 2.016, 5.998], [-4.717, 2.016, 5.998], [-7.812, -3.343, 5.998], [-6.884, 1.392, 6.777], [-9.978, -3.967, 6.777], [-13.072, 1.392, 6.777], [-13.237, -1.299, 6.777], [-7.048, -1.299, 6.777], [-10.142, 4.06, 6.777], [-17.011, -0.096, 6.778], [-10.823, -0.096, 6.778], [-4.635, -0.096, 6.778], [-6.189, 3.572, 7.635], [-9.283, -1.787, 7.635], [-12.377, 3.572, 7.635], [-9.283, 1.786, 7.872], [-3.095, 1.786, 7.872], [-15.471, 1.786, 7.872], [-8.702, 3.917, 8.521], [-11.796, -1.442, 8.521], [-5.608, -1.442, 8.521], [-11.419, 1.223, 8.521], [-5.231, 1.223, 8.521], [-8.325, -4.136, 8.521], [-7.727, 0.217, 8.521], [-1.539, 0.217, 8.521], [-13.915, 0.217, 8.521], [-16.118, -0.372, 9.318], [-9.93, -0.372, 9.318], [-3.742, -0.372, 9.318], [-7.09, 2.304, 9.318], [-10.184, -3.055, 9.318], [-13.278, 2.304, 9.318], [-13.921, -1.934, 9.318], [-7.733, -1.934, 9.318], [-10.827, 3.426, 9.318], [-9.282, 1.786, 10.128], [-3.094, 1.786, 10.128], [-6.188, -3.573, 10.128], [-12.376, 0.0, 10.363], [-6.188, 0.0, 10.363], [0.0, 0.0, 10.363], [-5.605, 2.094, 11.071], [-8.687, -3.265, 11.07], [-11.787, 2.119, 11.05], [-14.492, -0.53, 11.065], [-8.301, -0.551, 11.075], [-2.12, -0.541, 11.053], [-7.739, 3.792, 11.073], [-10.841, -1.562, 11.06], [-4.686, -1.56, 11.053], [-9.913, 3.212, 11.836], [-13.03, -2.169, 11.817], [-6.853, -2.183, 11.889], [-10.167, 0.528, 11.836], [-4.004, 0.518, 11.861], [-16.356, 0.525, 11.893], [-7.73, 1.633, 11.888], [-10.825, -3.737, 11.845], [-13.938, 1.664, 11.854], [-12.368, 0.064, 12.642], [-6.207, -0.04, 12.697], [-9.249, -5.376, 12.664], [-15.445, -1.791, 12.78], [-9.288, -1.807, 12.794], [-3.125, -1.767, 12.744], [-8.688, 0.29, 13.662], [-2.535, 0.319, 13.63], [-14.855, 0.35, 13.677], [-8.219, 2.998, 13.708], [-11.468, -2.379, 13.551], [-5.243, -2.314, 13.675], [-10.826, 2.078, 13.568], [-4.626, 1.991, 13.674], [-7.802, -3.379, 13.756], [-6.871, 1.306, 14.442], [-10.023, -4.042, 14.396], [-13.028, 1.528, 14.357], [-13.201, -1.233, 14.274], [-7.128, -1.372, 14.459], [-10.046, 4.031, 14.366], [-16.961, -0.152, 14.433], [-10.813, 0.042, 14.328], [-4.644, -0.163, 14.411], [-15.308, -1.801, 14.947], [-9.671, -1.813, 14.93], [-2.88, -1.701, 14.889], [-24.872, -0.368, 16.58], [-22.576, 0.919, 16.716], [-20.24, 2.232, 16.712], [-27.106, -1.757, 16.829], [-22.692, -1.761, 16.745], [-20.22, -0.359, 16.598], [-17.939, 0.919, 16.612], [-24.899, -3.088, 16.665], [-20.26, -3.192, 16.467], [-17.936, -1.734, 16.588], [-15.662, -0.368, 16.765], [-22.589, -4.526, 16.678], [-27.211, 0.903, 16.598], [-24.915, 2.207, 16.794], [-22.586, 3.566, 16.727], [-29.561, -0.475, 16.705], [-25.625, -1.775, 18.901], [-23.348, -0.411, 18.858], [-21.027, 0.909, 18.848], [-18.72, 2.238, 18.855], [-23.351, -3.141, 18.831], [-21.02, -1.779, 18.787], [-18.712, -0.438, 18.767], [-16.397, 0.926, 18.872], [-21.031, -4.449, 18.8], [-18.724, -3.11, 18.749], [-16.407, -1.766, 18.849], [-14.067, -0.444, 18.864], [-27.997, -0.414, 18.83], [-25.696, 0.892, 18.869], [-23.347, 2.237, 18.876], [-21.04, 3.579, 18.869], [-24.899, -0.434, 21.002], [-22.578, 0.906, 21.002], [-20.258, 2.246, 21.002], [-27.219, -1.773, 21.002], [-22.578, -1.773, 21.002], [-20.258, -0.434, 21.002], [-17.937, 0.906, 21.002], [-24.899, -3.113, 21.002], [-20.258, -3.113, 21.002], [-17.937, -1.773, 21.002], [-15.616, -0.434, 21.002], [-22.578, -4.453, 21.002], [-27.219, 0.906, 21.002], [-24.899, 2.246, 21.002], [-22.578, 3.586, 21.002], [-29.54, -0.434, 21.002], [-25.672, -1.773, 23.158], [-23.352, -0.434, 23.158], [-21.031, 0.906, 23.158], [-18.71, 2.246, 23.158], [-23.352, -3.113, 23.158], [-21.031, -1.773, 23.158], [-18.71, -0.434, 23.158], [-16.39, 0.906, 23.158], [-21.031, -4.453, 23.158], [-18.71, -3.113, 23.158], [-16.39, -1.773, 23.158], [-14.069, -0.434, 23.158], [-27.993, -0.434, 23.158], [-25.672, 0.906, 23.158], [-23.352, 2.246, 23.158], [-21.031, 3.586, 23.158]]}, "run_times": ["search of a film's placings with PET-MAD (160 atoms): 148 s on 16 vCPUs (AMD EPYC).", "r²SCAN+rVV10 relaxation of a slab, 5 runs (64 to 160 atoms): 85 to 1,127 s each on 16 vCPUs (AMD EPYC, Intel Xeon)."]}